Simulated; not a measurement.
{"formula": "YPt5Al2", "space_group": "I4/mmm", "property": "phonon spectrum", "method": {"name": "harmonic phonons by finite displacements in r²SCAN", "program": "The DFT code for the forces and phonopy 4.13 for the interpolation, with our own scripts for the force constants and sums", "known_error": "In our tests on crystals that r²SCAN makes metals without moments, the entropy at 298 K was typically 2% from the measured one and at worst 13% too low (13 crystals), the highest optical frequency at Γ, without any longitudinal shift, typically 4% and at worst 14% (14), and the zone's boundary wasn't tested."}, "notes": ["The force constants are from frozen waves at 10 distinct wavevectors, on a superlattice that is at least 11 Å across.", "The electrons are smeared by 0.15 eV, which weakens any anomaly that comes from the Fermi surface.", "The sums over the modes are given whether or not the crystal survives to each temperature, and leave out anharmonicity, thermal expansion and the electrons' part.", "The k-points can move a metal's low modes far: in our tests a denser mesh raised one by half in one metal, and made a large imaginary one real in another.", "An instability that the Fermi surface causes between the calculated wavevectors could be missed, as could a weak one to a uniform strain.", "The Debye temperature is that of a Debye spectrum with the same mean frequency, and can lie far from the usual one, which rests on the sound waves.", "The dispersion's lines are in the reciprocal axes of the conventional cell, and run from Γ up to the wave that doubles the primitive cell. A point with * is interpolated, which is least sure for the lowest branches, and can make a real mode imaginary.", "Wavevectors q are in the reciprocal axes of the conventional cell.", "The values leave out spin–orbit coupling."], "structure": {"cell": {"a": 4.092, "c": 15.086}, "sites": [["Y", "2a", 0, 0, 0], ["Pt", "2b", 0, 0, 0.5], ["Pt", "8g", 0, 0.5, 0.1443], ["Al", "4e", 0, 0, 0.2522]], "relaxed_in": "r²SCAN", "starting_structure": "a calculated one from the Materials Cloud three-dimensional crystals database, as copied in the data set Massive Atomic Diversity"}, "values": {"has_imaginary_modes": false, "highest_frequency_cm-1": 390, "optical_frequencies_at_gamma_cm-1": [73, 73, 81, 81, 97, 98, 105, 122, 137, 137, 142, 142, 179, 179, 187, 266, 266, 281, 351, 351, 353], "frequencies_at_zone_boundary_cm-1": {"q = (0, 0, 1)": [42, 42, 54, 54, 78, 80, 88, 88, 98, 102, 117, 133, 133, 145, 145, 179, 179, 191, 265, 265, 281, 350, 350, 361], "q = (1/2, 1/2, 0)": [74, 74, 87, 88, 91, 92, 96, 96, 96, 96, 98, 105, 117, 143, 153, 186, 187, 187, 258, 259, 296, 296, 389, 390], "q = (1/2, 0, 1/2)": [80, 81, 84, 91, 92, 94, 98, 100, 103, 104, 112, 114, 117, 120, 125, 167, 183, 196, 300, 300, 310, 310, 329, 331]}, "dispersion_cm-1": {"(ζ, 0, 0)": {"ζ = 0": [0, 0, 0, 73, 73, 81, 81, 97, 98, 105, 122, 137, 137, 142, 142, 179, 179, 187, 266, 266, 281, 351, 351, 353], "ζ = 1/4*": [47, 51, 78, 80, 83, 86, 89, 96, 97, 106, 118, 126, 129, 132, 134, 174, 185, 188, 281, 285, 293, 331, 338, 347], "ζ = 1/2": [79, 83, 83, 93, 93, 94, 95, 97, 104, 108, 110, 114, 116, 123, 124, 167, 182, 196, 299, 300, 310, 310, 330, 331], "ζ = 3/4*": [53, 59, 61, 71, 91, 94, 94, 98, 98, 103, 113, 122, 131, 133, 134, 174, 187, 187, 280, 285, 292, 335, 338, 347], "ζ = 1": [42, 42, 54, 54, 78, 80, 88, 88, 98, 102, 117, 133, 133, 145, 145, 179, 179, 191, 265, 265, 281, 350, 350, 361]}, "(ζ, ζ, 0)": {"ζ = 0": [0, 0, 0, 73, 73, 81, 81, 97, 98, 105, 122, 137, 137, 142, 142, 179, 179, 187, 266, 266, 281, 351, 351, 353], "ζ = 1/8*": [29, 35, 63, 75, 80, 81, 87, 97, 98, 105, 119, 130, 134, 137, 138, 179, 181, 186, 265, 283, 290, 339, 341, 354], "ζ = 1/4": [55, 64, 81, 82, 90, 92, 97, 97, 105, 107, 114, 115, 117, 130, 138, 182, 184, 185, 262, 288, 309, 316, 337, 366], "ζ = 3/8*": [72, 85, 86, 87, 88, 92, 94, 95, 96, 100, 101, 107, 121, 140, 142, 185, 185, 186, 260, 275, 293, 300, 375, 382], "ζ = 1/2": [74, 74, 87, 88, 91, 92, 96, 96, 96, 96, 98, 105, 117, 143, 153, 186, 187, 187, 258, 259, 296, 296, 389, 390]}, "(0, 0, ζ)": {"ζ = 0": [0, 0, 0, 73, 73, 81, 81, 97, 98, 105, 122, 137, 137, 142, 142, 179, 179, 187, 266, 266, 281, 351, 351, 353], "ζ = 1/4*": [13, 13, 23, 70, 70, 83, 83, 98, 98, 104, 121, 136, 136, 143, 143, 179, 179, 188, 266, 266, 281, 350, 350, 355], "ζ = 1/2": [26, 26, 45, 64, 64, 85, 85, 98, 99, 100, 120, 134, 134, 144, 144, 179, 179, 190, 266, 266, 281, 350, 350, 357], "ζ = 3/4*": [36, 36, 58, 58, 63, 87, 87, 91, 98, 101, 118, 133, 133, 145, 145, 179, 179, 191, 266, 266, 281, 350, 350, 360], "ζ = 1": [42, 42, 54, 54, 78, 80, 88, 88, 98, 102, 117, 133, 133, 145, 145, 179, 179, 191, 265, 265, 281, 350, 350, 361]}}, "density_of_states": {"bin_width_cm-1": 20, "percent_of_modes": [0, 1, 2, 8, 25, 14, 10, 2, 3, 9, 0, 0, 0, 4, 7, 4, 3, 4, 2, 1]}, "mean_frequency_cm-1": 163, "mean_frequency_by_element_cm-1": {"Y": 171, "Pt": 105, "Al": 304}, "debye_temperature_of_the_mean_frequency_K": 313, "widest_gap_cm-1": 62, "branch_groups": [{"branches": 15, "range_cm-1": [0, 153], "kinetic_energy_percent": {"Pt": 95}}, {"branches": 3, "range_cm-1": [167, 196], "kinetic_energy_percent": {"Y": 86, "Pt": 14}}, {"branches": 6, "range_cm-1": [258, 390], "kinetic_energy_percent": {"Al": 95}}], "zero_point_energy_meV_per_atom": 30.3, "vibrational_free_energy_meV_per_atom": {"50 K": 30, "100 K": 25, "200 K": 4, "298 K": -28, "600 K": -169, "1000 K": -415}, "vibrational_entropy_J_per_K_mol_atoms": {"50 K": 4.4, "100 K": 13.2, "200 K": 26.6, "298 K": 35.7, "600 K": 52.5, "1000 K": 65.1}, "isochoric_heat_capacity_J_per_K_mol_atoms": {"50 K": 8.9, "100 K": 16.4, "200 K": 21.8, "298 K": 23.4, "600 K": 24.5, "1000 K": 24.8}, "isochoric_specific_heat_at_298_K_J_per_g_K": 0.167, "mean_on_site_force_constant_N_per_m": {"Y": 160, "Pt": 143, "Al": 152}, "rms_displacement_along_one_axis_at_298_K_Å": {"Y": 0.066, "Pt": 0.069, "Al": 0.072}, "rms_displacement_along_one_axis_at_0_K_Å": {"Y": 0.035, "Pt": 0.03, "Al": 0.048}, "rms_displacement_by_axis_at_298_K_Å": {"Y": {"c": 0.064, "perpendicular to c": 0.067}, "Pt": {"c": 0.071, "perpendicular to c": 0.068}, "Al": {"c": 0.076, "perpendicular to c": 0.07}}}, "ground_state": {"method": "r²SCAN", "program": "dft", "energy_above_hull_meV_per_atom": 0, "magnetic_order": "none"}, "notes_on_the_results": {"notes": ["The zone's boundary is listed only where a wave doubles the cell. The softest mode there has 94% of its kinetic energy on Pt, and moves the atoms mostly perpendicular to c."]}, "run_times": {"this_property": ["r²SCAN single point (8 atoms, 1,024 k-points): 24 s on 4 vCPUs (AMD EPYC).", "r²SCAN single point, 49 runs: from 25 s (8 atoms, 1,024 k-points) to 2.8 min (32 atoms, 256 k-points) on 16 vCPUs, summing to 78 min.", "phonopy, phonon spectrum and thermal properties from given force constants (8 atoms): 2 s on 4 vCPUs (AMD EPYC).", "phonopy, phonon density of states from given force constants (8 atoms): 2 s on 4 vCPUs (AMD EPYC).", "phonopy, phonon dispersion from given force constants (8 atoms): 1 s on 4 vCPUs (AMD EPYC).", "Together these used 21 vCPU-hours."]}}